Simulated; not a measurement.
{"formula": "Cu2ZnSiSe2S2", "space_group": "Fmm2", "property": "piezoelectric response", "method": {"name": "r²SCAN, from the Berry phases and stresses of strained cells, the Born charges and the vibrations at Γ, at 0 K", "program": "dft", "known_error": "In our tests of r²SCAN on three crystals like wurtzite, d₃₃ was 2 to 20% from the measured one, and a soft crystal's coefficients, or those whose electrons' and atoms' parts largely cancel, can be much further off."}, "notes": ["The coefficients are the independent ones of one domain, in Voigt's notation, with x along a and y in the plane of a and b. e is for a held strain, and d for a free crystal.", "The remaining notes are on the crystal's structure and ground state.", "r²SCAN puts Cu's and Ag's filled d levels too high, so such a compound's gap is typically 0.6 to 1.1 eV too narrow, and can close."], "values": {"largest_longitudinal_e_C_per_m2": 0.16, "largest_longitudinal_d_pC_per_N": 1.6, "largest_shear_d_pC_per_N": 1.8, "size_of_hydrostatic_d_pC_per_N": 1.3, "largest_longitudinal_g_mV_m_per_N": 19.1, "largest_thickness_coupling_k2_percent": 0.3, "largest_shear_thickness_coupling_k2_percent": 0.2, "largest_clamped_film_e31f_C_per_m2": 0.08, "largest_harvesting_figure_GPa": 0.1, "e_C_per_m2": {"e15": -0.02, "e24": 0.08, "e31": 0.04, "e32": 0.13, "e33": 0.15}, "d_pC_per_N": {"d15": -0.4, "d24": 1.8, "d31": -0.6, "d32": 0.4, "d33": 1.6}, "elastic_constants_GPa": {"C11": 128, "C12": 39.8, "C13": 64.4, "C22": 143, "C23": 63.5, "C33": 108, "C44": 44.3, "C55": 48.1, "C66": 21.5}}, "structure": {"cell": {"a": 7.535, "b": 7.652, "c": 10.792}, "sites": [["Cu", "8b", 0.25, 0.25, 0], ["Zn", "4a", 0, 0, 0.2303], ["Si", "4a", 0, 0, 0.7315], ["Se", "8c", 0, 0.2376, 0.8604], ["S", "8d", 0.232, 0, 0.6124]], "relaxed_in": "r²SCAN", "starting_structure": "a calculated one from the Open Quantum Materials Database"}, "ground_state": {"method": "r²SCAN", "program": "dft", "energy_above_hull_meV_per_atom": 14, "magnetic_order": "none"}, "notes_on_the_results": {"notes": ["The longitudinal e is largest in size along (x, y, z) = (0.00, 0.54, 0.84), at +0.16 C/m². Of that, −0.32 comes from the electrons with the atoms held, and +0.48 from the atoms' shifts.", "A plate's most nearly longitudinal thickness vibration has a coupling k² of up to 0.3%, with the plate's normal along c. Along it, the static permittivity with the cell held is 9.2, and the stiffness against stretching is 108 GPa. A shear thickness vibration's k² is up to 0.2%, with the normal along b. Its motion is along (x, y, z) = (0.00, 0.00, 1.00), with an e of 0.08 C/m² in size and a stiffness at zero field of 44.3 GPa. The static permittivity along that normal is 10.2.", "In a film that its substrate holds in the plane, the transverse coefficient e₃₁,f, which is the charge on its faces for a stretch in the plane, is up to 0.08 C/m² in size, with the film's normal along (x, y, z) = (0.81, 0.00, 0.59). With that normal, e₃₁,f is +0.08 C/m² for a stretch along (x, y, z) = (−0.59, 0.00, 0.81), against +0.05 for one across that. Of the +0.08, −0.61 comes from the electrons with the atoms held, and +0.69 from the atoms' shifts. The harvesting figure e₃₁,f²/ε is up to 0.1 GPa, with the normal along (x, y, z) = (0.81, 0.00, 0.59), where the film's relative permittivity is 9.8.", "In size, the largest longitudinal d is 1.6 pC/N, along c. The largest voltage coefficient g of a plate with electrodes on its faces, which is d over the free crystal's permittivity, both along its normal, is 19.1 mV m/N, along c. The largest shear coefficient of any cut is 1.8 pC/N in size, with the field along b, and the shear in a plane that contains the field. The hydrostatic coefficient, which is the polarisation that an equal pressure on all sides gives, is 1.3 pC/N in size. For a field along the polar axis, in whichever sense gives the larger result, the least of the three principal strain coefficients is −0.6 pC/N. That is no further from zero than its error of 0.8 pC/N, so its sign isn't settled."]}, "run_times": {"this_property": ["r²SCAN DFPT Γ-point phonons, permittivity and Born charges with their ground state (8 atoms, 128 k-points, 432-point k-mesh for the density and further k-points of its own for the field's response): 73 s on 16 vCPUs (AMD EPYC).", "r²SCAN single point with Berry-phase polarisation, 7 runs (8 atoms, 6×6×6 k-mesh): 40 to 57 s each on 4 vCPUs (AMD EPYC), summing to 5.8 min.", "Together these used 43 vCPU-minutes."]}}